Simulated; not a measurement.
{"formula": "MnP4", "space_group": "C2/c", "property": "electric field gradients and quadrupole couplings", "method": {"name": "r²SCAN", "program": "dft", "known_error": "In our tests on 74 crystals, 83 quadrupole couplings of various elements lay typically 10% from the measured ones, and within 25% four times in five, though small ones can be far off."}, "notes": ["The gradients are for atoms at rest. Vzz is the tensor's principal value of largest size. A coupling is the size of eQVzz/h, for the isotope's tabulated quadrupole moment Q (Stone, IAEA, INDC(NDS)-0833, 2021). A site's number counts its element's sites in the structure's order.", "The remaining notes are on the crystal's structure and ground state.", "The measured crystal that matches it was made under high pressure, and may be only metastable at normal pressure."], "values": {"sites": {"Mn1": {"Vzz_1e21_V_per_m2": -5.08, "asymmetry": 0.72, "Vzz_axis": "towards a neighbouring P", "isotope": "55Mn", "quadrupole_coupling_size_MHz": 40.6, "highest_NQR_line_MHz": 11.2}, "Mn2": {"Vzz_1e21_V_per_m2": -6.15, "asymmetry": 0.71, "Vzz_axis": "towards a neighbouring P", "isotope": "55Mn", "quadrupole_coupling_size_MHz": 49.1, "highest_NQR_line_MHz": 13.6}, "P1": {"Vzz_1e21_V_per_m2": 5.99, "asymmetry": 0.3}, "P2": {"Vzz_1e21_V_per_m2": -6.86, "asymmetry": 0.23}, "P3": {"Vzz_1e21_V_per_m2": -7.89, "asymmetry": 0.6}, "P4": {"Vzz_1e21_V_per_m2": -6.5, "asymmetry": 0.14}, "P5": {"Vzz_1e21_V_per_m2": -6.77, "asymmetry": 0.07}, "P6": {"Vzz_1e21_V_per_m2": -7.19, "asymmetry": 0.51}, "P7": {"Vzz_1e21_V_per_m2": -6.35, "asymmetry": 0.25}, "P8": {"Vzz_1e21_V_per_m2": 6.04, "asymmetry": 0.48}}}, "structure": {"cell": {"a": 10.475, "b": 5.084, "c": 21.758, "beta": 94.84}, "sites": [["Mn", "8f", 0.0745, 0.1178, 0.4298], ["Mn", "8f", 0.184, 0.3018, 0.3185], ["P", "8f", 0.0266, 0.0195, 0.33], ["P", "8f", 0.0323, 0.3934, 0.8001], ["P", "8f", 0.076, 0.1714, 0.5367], ["P", "8f", 0.0791, 0.42, 0.0745], ["P", "8f", 0.1605, 0.4893, 0.6692], ["P", "8f", 0.1714, 0.1237, 0.2154], ["P", "8f", 0.2244, 0.1902, 0.9508], ["P", "8f", 0.2295, 0.4079, 0.4165]], "relaxed_in": "r²SCAN", "starting_structure": "a measured one from the Crystallography Open Database"}, "ground_state": {"method": "r²SCAN", "program": "dft", "energy_above_hull_meV_per_atom": 0, "magnetic_order": "none"}, "notes_on_the_results": {"notes": ["By Löwdin's projections, Mn1's d orbitals hold 6.22 electrons, and dxy + dx²−y² − (dxz + dyz)/2 − dz² is −0.24, with z along the axis of Vzz; Mn2's d orbitals hold 6.22 electrons, and dxy + dx²−y² − (dxz + dyz)/2 − dz² is −0.23, with z along the axis of Vzz. These counts move charge from anions to cations, so they compare only between sites with like neighbours, and to about 0.03 electron. A positive imbalance makes Vzz more positive, but uneven p orbitals, which aren't counted, often outweigh it.", "The remaining notes are on the crystal's structure and ground state.", "At its size, the gap in r²SCAN is typically 20 to 40% too narrow, by our tests, and can be under half the real one."]}, "run_times": {"this_property": ["r²SCAN single point with electric field gradients (40 atoms, 80 k-points): 34 s on 16 vCPUs (AMD EPYC).", "r²SCAN single point (40 atoms, 80 k-points): 38 s on 16 vCPUs (AMD EPYC).", "Together these used 19 vCPU-minutes."]}}